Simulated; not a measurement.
{"material": "K(110) on Sc-ended ScB₂(0001) (aluminium diboride structure)", "family": "metal films on borides", "design": {"metal": "K(110)", "substrate": "ScB2(0001):Sc"}, "interface": "K(110) on Sc-ended ScB₂(0001) (aluminium diboride structure)", "metal_structure": "bcc", "model": "A clean film on a clean face, at 0 K. It is strained to a common cell with at least six of its atoms to a layer, and never to a smaller one or a multiple of that, even where the two lattices match, so it usually meets the face at many different sites. The work of adhesion is the work to part them, or twice the metal's surface energy if that is less. The contact angle follows from it by the Young–Dupré equation.", "method": "r²SCAN+rVV10 with PAW at 450 eV, in the DFT code. The learned potential PET-MAD searched for the face's reconstruction and the film's placing, and DFT relaxed the lowest that it found, with the ceramic's lower half held and the film's outer layers rigid. There is no dipole correction. Each material's crystal and surface energy, and an insulator's band edges, were calculated once beforehand, and aren't among this design's timed runs.", "check_against_measurements": {"summary": "The work of adhesion was compared with published wetting, mostly read at second hand (Samsonov 1973, Passerone 2006 and 2007, and others). Nearly all is of liquid drops, whose works were divided by 0.78, the median ratio of the liquids' measured tensions to the calculated surface energies. On 18 pairs, changes were 1.21 J/m² off, against 1.36 for predicting none. All 18 were calculated to wet fully, though 13 were measured at over 90°, perhaps on oxidised faces. Each value is then twice the metal's surface energy, whatever the substrate. With one disputed pair, Cu on TiB₂, the method is no better than predicting no change. The height is unchecked. Those pairs are all on TiB₂, ZrB₂ and HfB₂, so the other borides are unchecked, as are films of Sb, Bi and compounds.", "properties": {"work of adhesion": {"bar": "missed, with an error in a change of 1.21 J/m² where at most 0.45 was allowed, and 55% of signs right where 80% were needed", "least_change_taken_as_resolved": "1.3 J/m²"}}}, "known_limit": "The work to part is the strained film's, while the metal's surface energy is the unstrained one. The contact angle, the cap on the work of adhesion and any interface energy therefore mix the two, and may be biased where the strain changes the film's area by over 5%, as it does in this cell. The size of that bias wasn't calculated.", "warnings": ["This face's ending names its highest atoms, or an ionic crystal's highest cation, which needn't make up its whole outer plane."], "work_of_adhesion_J_per_m2": 0.26, "work_to_part_J_per_m2": 0.86, "work_to_part_before_sides_relax_J_per_m2": 0.87, "work_to_part_by_PET_MAD_J_per_m2": 0.81, "given_back_as_sides_relax_J_per_m2": {"film": 0.0, "ceramic": 0.01}, "contact_angle_degrees": 0, "metal_surface_energy_J_per_m2": 0.13, "ceramic_surface_energy_mean_of_both_faces_J_per_m2": 3.67, "first_layer_above_highest_ceramic_atom_angstrom": 3.54, "first_layer_to_nearest_ceramic_atom": {"K–B": {"least_angstrom": 5.28, "mean_angstrom": 5.34, "film_atoms": 6, "film_atoms_near_the_least": 6, "near_means_within_angstrom": 0.35}, "K–Sc": {"least_angstrom": 3.6, "mean_angstrom": 3.78, "film_atoms": 6, "film_atoms_near_the_least": 6, "near_means_within_angstrom": 0.35}}, "in_the_top_angstrom_of_a_cell_of_the_bare_face": "1 Sc", "area_angstrom2": 111.0, "film_principal_strains": [-0.0021, -0.0675], "angle_as_laid_between_film_shortest_in_plane_bond_and_face_shortest_repeat_degrees": 12.2, "k_mesh": [3, 2, 1], "crystals": ["ScB₂ is indexed in P6/mmm, with a = 3.139 Å, c = 3.518 Å, as DFT relaxed it. It started from the Crystallography Open Database's entry 1510831, which PET-MAD relaxed first."], "structure_relaxed_by_PET_MAD": {"cell_angstrom": [[-1.57, 8.156, 0.0], [-12.558, -5.438, 0.0], [0.0, 0.0, 34.671]], "elements": ["B", "B", "B", "B", "B", "B", "B", "B", "B", "B", "B", "B", "B", "B", "B", "B", "B", "B", "B", "B", "B", "B", "B", "B", "B", "B", "Sc", "Sc", "Sc", "Sc", "Sc", "Sc", "Sc", "Sc", "Sc", "Sc", "Sc", "Sc", "Sc", "B", "B", "B", "B", "B", "B", "B", "B", "B", "B", "B", "B", "B", "B", "B", "B", "B", "B", "B", "B", "B", "B", "B", "B", "B", "B", "Sc", "Sc", "Sc", "Sc", "Sc", "Sc", "Sc", "Sc", "Sc", "Sc", "Sc", "Sc", "Sc", "B", "B", "B", "B", "B", "B", "B", "B", "B", "B", "B", "B", "B", "B", "B", "B", "B", "B", "B", "B", "B", "B", "B", "B", "B", "B", "Sc", "Sc", "Sc", "Sc", "Sc", "Sc", "Sc", "Sc", "Sc", "Sc", "Sc", "Sc", "Sc", "K", "K", "K", "K", "K", "K", "K", "K", "K", "K", "K", "K", "K", "K", "K", "K", "K", "K", "K", "K", "K", "K", "K", "K"], "positions_angstrom": [[-10.992, -0.907, 5.5], [-12.562, 1.812, 5.5], [-7.852, -0.907, 5.5], [-9.422, 1.812, 5.5], [-9.422, -3.626, 5.5], [-6.283, 1.812, 5.5], [-7.852, 4.531, 5.5], [-3.143, 1.812, 5.5], [-4.713, 4.531, 5.5], [-4.713, -0.907, 5.5], [-12.562, -3.626, 5.5], [-1.574, 4.531, 5.5], [-3.143, 7.249, 5.5], [-9.419, -1.816, 5.5], [-10.988, 0.903, 5.5], [-6.279, -1.816, 5.5], [-7.849, 0.903, 5.5], [-9.419, 3.622, 5.5], [-4.71, 0.903, 5.5], [-6.279, 3.622, 5.5], [-1.57, 0.903, 5.5], [-3.14, 3.622, 5.5], [-4.71, 6.34, 5.5], [-10.988, -4.535, 5.5], [-12.558, -1.816, 5.5], [-1.57, 6.34, 5.5], [-10.99, -2.72, 7.097], [-12.559, -0.002, 7.097], [-7.85, -2.72, 7.097], [-9.42, -0.002, 7.097], [-10.99, 2.717, 7.097], [-6.28, -0.002, 7.097], [-7.85, 2.717, 7.097], [-3.141, -0.002, 7.097], [-4.711, 2.717, 7.097], [-6.28, 5.436, 7.097], [-1.571, 8.155, 7.097], [-1.571, 2.717, 7.097], [-3.141, 5.436, 7.097], [-10.988, -0.906, 8.917], [-12.558, 1.812, 8.917], [-7.849, -0.906, 8.917], [-9.418, 1.812, 8.917], [-9.418, -3.625, 8.917], [-6.279, 1.812, 8.917], [-7.849, 4.531, 8.917], [-3.139, 1.812, 8.917], [-4.709, 4.531, 8.917], [-4.709, -0.906, 8.917], [-12.558, -3.625, 8.917], [-1.57, 4.531, 8.917], [-3.139, 7.25, 8.917], [-9.418, -1.812, 8.917], [-10.988, 0.906, 8.917], [-6.279, -1.812, 8.917], [-7.849, 0.906, 8.917], [-9.418, 3.625, 8.917], [-4.709, 0.906, 8.917], [-6.279, 3.625, 8.917], [-1.57, 0.906, 8.917], [-3.139, 3.625, 8.917], [-4.709, 6.344, 8.917], [-10.988, -4.531, 8.917], [-12.558, -1.812, 8.917], [-1.57, 6.344, 8.917], [-10.988, -2.717, 10.674], [-12.558, 0.006, 10.673], [-7.849, -2.716, 10.676], [-9.42, 0.004, 10.676], [-10.989, 2.724, 10.678], [-6.278, 0.004, 10.674], [-7.849, 2.724, 10.675], [-3.141, 0.004, 10.674], [-4.711, 2.724, 10.674], [-6.28, 5.442, 10.676], [-0.0, 0.003, 10.678], [-1.57, 2.722, 10.675], [-3.14, 5.444, 10.675], [-10.994, -0.907, 12.47], [-12.559, 1.813, 12.479], [-7.847, -0.905, 12.46], [-9.417, 1.819, 12.469], [-9.423, -3.623, 12.481], [-6.279, 1.818, 12.47], [-7.85, 4.533, 12.472], [-3.147, 1.814, 12.464], [-4.712, 4.534, 12.469], [-4.712, -0.902, 12.474], [-12.555, -3.625, 12.468], [-1.567, 4.538, 12.463], [-3.145, 7.254, 12.473], [-9.422, -1.816, 12.465], [-10.992, 0.91, 12.47], [-6.279, -1.81, 12.47], [-7.845, 0.91, 12.461], [-9.416, 3.627, 12.473], [-4.71, 0.909, 12.469], [-6.279, 3.627, 12.474], [-1.573, 0.904, 12.466], [-3.144, 3.629, 12.458], [-4.712, 6.349, 12.468], [-10.989, -4.529, 12.479], [-12.553, -1.809, 12.467], [-1.567, 6.346, 12.476], [-10.996, -2.72, 14.215], [-12.552, 0.005, 14.212], [-7.852, -2.705, 14.18], [-9.414, 0.006, 14.14], [-10.978, 2.722, 14.197], [-6.287, 0.009, 14.183], [-7.841, 2.717, 14.197], [-3.148, 0.011, 14.201], [-4.701, 2.731, 14.194], [-6.282, 5.443, 14.191], [-0.013, 0.006, 14.19], [-1.574, 2.724, 14.136], [-3.139, 5.437, 14.172], [-12.672, 2.618, 17.735], [-11.23, 7.708, 17.618], [-16.863, 0.688, 17.701], [-15.456, 5.779, 17.62], [-21.105, -1.091, 17.741], [-19.626, 4.02, 17.707], [-12.006, 5.139, 21.588], [-9.234, 1.882, 21.63], [-16.213, 3.321, 21.553], [-13.432, 0.079, 21.584], [-20.393, 1.5, 21.595], [-17.595, -1.719, 21.628], [-12.741, 2.598, 25.422], [-11.433, 7.582, 25.422], [-16.927, 0.785, 25.422], [-15.619, 5.77, 25.422], [-21.113, -1.027, 25.422], [-19.805, 3.957, 25.422], [-12.087, 5.09, 29.171], [-9.21, 1.918, 29.171], [-16.273, 3.278, 29.171], [-13.395, 0.106, 29.171], [-20.459, 1.465, 29.171], [-17.581, -1.707, 29.171]]}, "structure_relaxed_by_DFT": {"cell_angstrom": [[-1.57, 8.156, 0.0], [-12.558, -5.438, 0.0], [0.0, 0.0, 34.671]], "elements": ["B", "B", "B", "B", "B", "B", "B", "B", "B", "B", "B", "B", "B", "B", "B", "B", "B", "B", "B", "B", "B", "B", "B", "B", "B", "B", "Sc", "Sc", "Sc", "Sc", "Sc", "Sc", "Sc", "Sc", "Sc", "Sc", "Sc", "Sc", "Sc", "B", "B", "B", "B", "B", "B", "B", "B", "B", "B", "B", "B", "B", "B", "B", "B", "B", "B", "B", "B", "B", "B", "B", "B", "B", "B", "Sc", "Sc", "Sc", "Sc", "Sc", "Sc", "Sc", "Sc", "Sc", "Sc", "Sc", "Sc", "Sc", "B", "B", "B", "B", "B", "B", "B", "B", "B", "B", "B", "B", "B", "B", "B", "B", "B", "B", "B", "B", "B", "B", "B", "B", "B", "B", "Sc", "Sc", "Sc", "Sc", "Sc", "Sc", "Sc", "Sc", "Sc", "Sc", "Sc", "Sc", "Sc", "K", "K", "K", "K", "K", "K", "K", "K", "K", "K", "K", "K", "K", "K", "K", "K", "K", "K", "K", "K", "K", "K", "K", "K"], "positions_angstrom": [[-10.992, -0.907, 5.5], [-12.562, 1.812, 5.5], [-7.852, -0.907, 5.5], [-9.422, 1.812, 5.5], [-9.422, -3.626, 5.5], [-6.283, 1.812, 5.5], [-7.852, 4.531, 5.5], [-3.143, 1.812, 5.5], [-4.713, 4.531, 5.5], [-4.713, -0.907, 5.5], [-12.562, -3.626, 5.5], [-1.574, 4.531, 5.5], [-3.143, 7.249, 5.5], [-9.419, -1.816, 5.5], [-10.988, 0.903, 5.5], [-6.279, -1.816, 5.5], [-7.849, 0.903, 5.5], [-9.419, 3.622, 5.5], [-4.71, 0.903, 5.5], [-6.279, 3.622, 5.5], [-1.57, 0.903, 5.5], [-3.14, 3.622, 5.5], [-4.71, 6.34, 5.5], [-10.988, -4.535, 5.5], [-12.558, -1.816, 5.5], [-1.57, 6.34, 5.5], [-10.99, -2.72, 7.097], [-12.559, -0.002, 7.097], [-7.85, -2.72, 7.097], [-9.42, -0.002, 7.097], [-10.99, 2.717, 7.097], [-6.28, -0.002, 7.097], [-7.85, 2.717, 7.097], [-3.141, -0.002, 7.097], [-4.711, 2.717, 7.097], [-6.28, 5.436, 7.097], [-1.571, 8.155, 7.097], [-1.571, 2.717, 7.097], [-3.141, 5.436, 7.097], [-10.988, -0.906, 8.917], [-12.558, 1.812, 8.917], [-7.849, -0.906, 8.917], [-9.418, 1.812, 8.917], [-9.418, -3.625, 8.917], [-6.279, 1.812, 8.917], [-7.849, 4.531, 8.917], [-3.139, 1.812, 8.917], [-4.709, 4.531, 8.917], [-4.709, -0.906, 8.917], [-12.558, -3.625, 8.917], [-1.57, 4.531, 8.917], [-3.139, 7.25, 8.917], [-9.418, -1.812, 8.917], [-10.988, 0.906, 8.917], [-6.279, -1.812, 8.917], [-7.849, 0.906, 8.917], [-9.418, 3.625, 8.917], [-4.709, 0.906, 8.917], [-6.279, 3.625, 8.917], [-1.57, 0.906, 8.917], [-3.139, 3.625, 8.917], [-4.709, 6.344, 8.917], [-10.988, -4.531, 8.917], [-12.558, -1.812, 8.917], [-1.57, 6.344, 8.917], [-10.989, -2.721, 10.655], [-12.558, -0.001, 10.655], [-7.849, -2.721, 10.654], [-9.42, -0.001, 10.653], [-10.989, 2.717, 10.655], [-6.279, -0.002, 10.654], [-7.849, 2.718, 10.654], [-3.14, -0.002, 10.654], [-4.71, 2.718, 10.654], [-6.279, 5.436, 10.655], [-0.0, -0.001, 10.654], [-1.57, 2.718, 10.653], [-3.14, 5.437, 10.654], [-10.99, -0.909, 12.447], [-12.559, 1.812, 12.446], [-7.85, -0.909, 12.439], [-9.419, 1.812, 12.443], [-9.42, -3.628, 12.446], [-6.278, 1.81, 12.444], [-7.848, 4.529, 12.443], [-3.142, 1.81, 12.442], [-4.711, 4.532, 12.446], [-4.708, -0.908, 12.447], [-12.556, -3.626, 12.442], [-1.568, 4.53, 12.442], [-3.141, 7.248, 12.443], [-9.423, -1.814, 12.444], [-10.992, 0.903, 12.445], [-6.279, -1.817, 12.447], [-7.848, 0.904, 12.441], [-9.42, 3.623, 12.444], [-4.711, 0.904, 12.445], [-6.281, 3.623, 12.448], [-1.573, 0.904, 12.443], [-3.141, 3.624, 12.44], [-4.712, 6.342, 12.445], [-10.989, -4.534, 12.448], [-12.557, -1.814, 12.446], [-1.57, 6.343, 12.445], [-10.989, -2.724, 14.161], [-12.56, -0.002, 14.158], [-7.856, -2.714, 14.128], [-9.417, 0.005, 14.113], [-10.98, 2.712, 14.141], [-6.285, -0.01, 14.137], [-7.847, 2.708, 14.142], [-3.142, 0.004, 14.148], [-4.706, 2.727, 14.141], [-6.283, 5.435, 14.148], [-0.012, 0.003, 14.135], [-1.574, 2.714, 14.108], [-3.132, 5.429, 14.128], [-12.675, 2.571, 17.714], [-11.246, 7.636, 17.691], [-16.865, 0.732, 17.705], [-15.427, 5.816, 17.674], [-21.056, -1.085, 17.721], [-19.627, 3.996, 17.692], [-12.03, 5.131, 21.59], [-9.221, 1.912, 21.642], [-16.218, 3.312, 21.598], [-13.408, 0.1, 21.65], [-20.404, 1.499, 21.604], [-17.595, -1.716, 21.637], [-12.74, 2.599, 25.46], [-11.432, 7.584, 25.46], [-16.926, 0.787, 25.46], [-15.618, 5.771, 25.46], [-21.112, -1.026, 25.46], [-19.804, 3.959, 25.46], [-12.086, 5.092, 29.208], [-9.208, 1.92, 29.208], [-16.272, 3.279, 29.208], [-13.394, 0.107, 29.208], [-20.458, 1.467, 29.208], [-17.58, -1.705, 29.208]]}, "work_of_adhesion_is_capped": "The calculated work to part is larger than the metal's own work of cohesion, so the work of adhesion is the latter. The work to part is the interface's, and a margin of under about 0.1 J/m² doesn't settle which would break first.", "run_times": ["search of a film's placings with PET-MAD (141 atoms): 70 s on 16 vCPUs (AMD EPYC).", "r²SCAN+rVV10 relaxation of a slab, 5 runs (24 to 141 atoms): 24 to 266 s each on 16 vCPUs (AMD EPYC)."]}